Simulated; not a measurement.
{"subject": "Diffusion of one Bi adatom on Pt(100)", "series": ["Adatoms on Pt(100), in which the adatom changes", "Bi adatoms on metals' fcc (100) faces, in which the substrate's metal changes"], "substrate": "The cell has Pt₈₀ and one adatom, in 11.10 × 11.10 Å at 90°, and is 23.4 Å high. It was cut from the fcc crystal (a = 3.926 Å in r²SCAN+rVV10), with close-packed rows along x, and its lowest 32 atoms are held. The clean slab was relaxed in each semilocal method, also from one random shake, which found nothing lower by over 0.02 eV. No other reconstruction was tried, whatever the real face does.", "method": {"r²SCAN+rVV10": "Plane-wave PAW in the DFT code, with a cutoff of 570 eV (the middle of a smooth one), 3 × 3 k-points centred on Γ, Gaussian smearing of 0.15 eV extrapolated to zero, and a dipole correction. Sites and saddles were run without spin, unless a test of each found a lower magnetic state. Each site and saddle is converged to 0.03 eV/Å on DFT's own forces, and each saddle's DFT curvature along its path is negative or nearly zero, unless a doubt says otherwise. Forces had an SCF tolerance of 1e-6 eV an atom, which is looser than the default. Each energy had the default, and the program's search for lower electronic states.", "PBEsol": "Converged in the same way at its own lattice constant (-0.2%), with a cutoff of 420 eV. Its points began at r²SCAN+rVV10's, and it had no search of its own for other sites or paths.", "RPBE": "Converged in the same way at its own lattice constant (+1.7%), with a cutoff of 420 eV. Its points began at r²SCAN+rVV10's, and it had no search of its own for other sites or paths.", "search": "The learned potential PET-MAD-S v1.6.0, corrected to this case's 8 r²SCAN+rVV10 points, proposed the structures. From 5 unlike places it found 1 site and traced 1 path between sites. Exchange with the surface's atoms isn't covered. Every energy here is DFT's, but which sites a saddle joins, and the stability of each point in other directions, rest on that corrected potential.", "left_out": "The energies have no zero-point or thermal part, and no spin–orbit coupling. The cell is neutral, and the surface has no defects but those named."}, "known_errors": ["Against 87 measured barriers on flat faces, mostly of metals, r²SCAN+rVV10's median error is 26% (0.08 eV), more often too high than too low, which misses our mark of 20%. Between cases that share an adatom or a substrate and differ by over 0.1 eV, it has the right order in 169 of 186 pairs, with a mean error of 47% of the mean difference. The measurements have errors too, and those of different laboratories sometimes differ severalfold. On the 67 that all three have, the median errors are 25% in r²SCAN+rVV10, 26% in PBEsol and 19% in RPBE.", "Against 26 measured adsorption energies of metal atoms, nearly all on metals, r²SCAN+rVV10's median error is 26% (0.53 eV; always guessing the measured median gives 15%), and it binds too strongly in 21. That misses our mark of 10%.", "A harder search from other starts, begun on another potential, was made for 24 random cases of this sort. It changed none of 31 barriers by over 0.03 eV, and 2 more had a value in only one of the searches. Rearranged structures are only met by chance, and it met one over 0.1 eV below the usual search's lowest in 1 of those cases. In one its lowest site was 1.6 eV (20%) higher.", "In 15 random cases on flat metals, two more layers with a finer k-mesh and more vacuum changed barriers by a mean of 0.01 eV (2% of their mean size) and at most 0.03 eV, and adsorption energies by a mean of 0.04 eV (1% or less of their mean size) and at most 0.14 eV. In 1 case the larger cell gave no barrier. In one more the two cells' lowest sites were unlike structures, 2.8 eV apart.", "In 11 random cases on flat metals, a wider cell changed barriers by a mean of 0.01 eV (3% of their mean size) and at most 0.07 eV, and adsorption energies by a mean of 0.04 eV (1% of their mean size) and at most 0.11 eV. In one more the two cells' lowest sites were unlike structures, 1.1 eV apart."], "meanings": "An adsorption energy is from the clean slab and the free atom, and is negative where the atom binds. A barrier for hopping is the highest saddle on the lowest route that was found from the adatom's lowest site to a copy of it, less that site's energy. A structure counts as rearranged, and not as a site, if an atom of the slab has left its place, or if the adatom lies over 2 Å below where it would touch the slab from above (by covalent radii).", "energies_eV": {"barrier for hopping, in the easiest direction": {"r²SCAN+rVV10": 1.067, "PBEsol": 1.07, "RPBE": 0.945}, "adsorption energy": {"r²SCAN+rVV10": -5.525, "PBEsol": -5.738, "RPBE": -4.616}}, "agreement_between_methods": ["The barrier for hopping spans 0.125 eV among these 3 methods, or 12% of their mean size.", "The adsorption energy spans 1.122 eV among these 3 methods, or 21% of their mean size.", "They agree on the sign of each energy that more than one of them gives."], "rates_per_second": {"about": "At 25, 100, 250 and 400 °C, for crossing one copy of that saddle from the site that its barrier counts from, by transition-state theory with no tunnelling or recrossing. Every method takes r²SCAN+rVV10's prefactors, which treat the adatom alone, on a held slab, as a quantum harmonic oscillator. The prefactors haven't been checked against measurements, and an error of 0.1 eV in a barrier changes a rate 49-fold at 25 °C and 5.6-fold at 400 °C.", "hopping, in the easiest direction": {"prefactor": "1.8e12, 1.8e12, 1.8e12, 1.8e12 (from vibrations of 2.4, 2.4 and 3.8 THz at the site, and 2.8 and 4.3 THz across the saddle)", "r²SCAN+rVV10": "1.6e-6, 6.9e-3, 9.4e1, 1.8e4", "PBEsol": "1.5e-6, 6.3e-3, 8.8e1, 1.7e4", "RPBE": "1.9e-4, 3.1e-1, 1.4e3, 1.5e5", "fastest_over_slowest": "1.3e2, 49, 16, 8.6"}}, "routes_in_r²SCAN+rVV10": {"barrier for hopping, in the easiest direction": "Routes of this height span the whole plane. On the corrected potential one of them has 1 move, of 2.8 Å, and advances by (-2.8, 0.0) Å."}, "sites_and_saddles_in_r²SCAN+rVV10": {"lowest site": {"place": "a fourfold hollow", "nearest_neighbours_A": "4 Pt at 2.72", "height_over_the_clean_slab's_outermost_atom_A": 1.9, "most_displaced_atom_of_the_slab": "Pt, by 0.11 Å", "adatom's_Bader_charge_e": 0.77, "adatom's_Hirshfeld_moment_muB": 0.0, "change_in_the_work_function_eV": -0.5, "atoms_around_the_adatom_A": "Bi 0.00 0.00 0.00; Pt -1.44 1.44 -1.81; Pt 1.44 -1.44 -1.81; Pt 1.44 1.44 -1.81; Pt -1.44 -1.44 -1.81; Pt 0.00 0.00 -3.78"}, "saddle of the hop": {"energy_over_the_lowest_site_eV": 1.067, "place": "a bridge", "nearest_neighbours_A": "2 Pt at 2.57", "height_over_the_clean_slab's_outermost_atom_A": 2.12, "most_displaced_atom_of_the_slab": "Pt, by 0.16 Å", "adatom's_Bader_charge_e": 0.76, "adatom's_Hirshfeld_moment_muB": 0.0, "change_in_the_work_function_eV": -0.63, "adatom's_rough_share_of_the_motion_along_the_path": 0.93, "atoms_around_the_adatom_A": "Bi 0.00 0.00 0.00; Pt 0.00 1.54 -2.06; Pt 0.00 -1.54 -2.06; Pt -2.78 -1.39 -2.08; Pt -2.78 1.39 -2.08; Pt 2.78 -1.39 -2.08; Pt 2.78 1.39 -2.08"}}, "clean_surface": {"work_function_eV": {"r²SCAN+rVV10": 5.83, "PBEsol": 5.8, "RPBE": 5.51}, "top_layer's_d_band_centre_from_the_Fermi_level_eV": {"r²SCAN+rVV10": {"Pt": -2.22}}}, "free_atom": {"moment_muB": {"r²SCAN+rVV10": 3.0, "PBEsol": 3.0, "RPBE": 3.0}}, "run_times": ["r²SCAN+rVV10 relaxation of a bulk metal in the DFT code (1 atoms): 10 s on 8 vCPUs (AMD EPYC).", "r²SCAN+rVV10 relaxation of a clean slab (80 atoms): 942 s on 16 vCPUs (AMD EPYC).", "search for sites and paths on the learned potential PET-MAD-S v1.6.0 (81 atoms): 74 s on 8 vCPUs (AMD EPYC).", "r²SCAN+rVV10 single points that steer the search in the DFT code (81 atoms): 18 s on one H100.", "search for sites and paths on the learned potential PET-MAD-S v1.6.0, corrected to the DFT points so far, 2 runs (81 atoms): 140 to 147 s each on 8 vCPUs (Intel Xeon).", "r²SCAN+rVV10 points that settle a minimum, and its search for lower states, in the DFT code (81 atoms): 61 s on one H100.", "r²SCAN+rVV10 points that settle a saddle, and its search for lower states, in the DFT code (81 atoms): 81 s on one H100.", "r²SCAN+rVV10 single point of a clean slab, with the search for lower states, in the DFT code (80 atoms): 872 s on 16 vCPUs (AMD EPYC).", "r²SCAN+rVV10 states of a free atom in the DFT code (1 atoms): 66 s on 8 vCPUs (AMD EPYC).", "r²SCAN+rVV10 single points for the adatom's vibrations in the DFT code, 2 runs (81 atoms): 28 to 30 s each on one H100.", "PBEsol relaxation of a bulk metal in the DFT code (1 atoms): 7 s on 8 vCPUs (AMD EPYC).", "PBEsol relaxation of a clean slab, 2 runs (80 atoms): 21 to 359 s each on 16 vCPUs (AMD EPYC).", "PBEsol single point of a clean slab, with the search for lower states, in the DFT code (80 atoms): 288 s on 16 vCPUs (AMD EPYC).", "PBEsol states of a free atom in the DFT code (1 atoms): 13 s on 8 vCPUs (AMD EPYC).", "PBEsol points that settle a minimum, and its search for lower states, in the DFT code (81 atoms): 32 s on one H100.", "PBEsol points that settle a saddle, and its search for lower states, in the DFT code (81 atoms): 33 s on one H100.", "RPBE relaxation of a bulk metal in the DFT code (1 atoms): 8 s on 8 vCPUs (AMD EPYC).", "RPBE relaxation of a clean slab, 2 runs (80 atoms): 20 to 306 s each on 16 vCPUs (AMD EPYC).", "RPBE single point of a clean slab, with the search for lower states, in the DFT code (80 atoms): 298 s on 16 vCPUs (AMD EPYC).", "RPBE states of a free atom in the DFT code (1 atoms): 14 s on 8 vCPUs (AMD EPYC).", "RPBE points that settle a minimum, and its search for lower states, in the DFT code (81 atoms): 36 s on one H100.", "RPBE points that settle a saddle, and its search for lower states, in the DFT code (81 atoms): 37 s on one H100."]}